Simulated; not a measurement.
{"formula": "Fr4BeBi2", "space_group": "R-3m", "property": "electric field gradients and quadrupole couplings", "method": {"name": "r²SCAN+rVV10", "program": "dft", "known_error": "In our tests on 74 crystals, 83 quadrupole couplings of various elements lay typically 10% from the measured ones, and within 25% four times in five, though small ones can be far off."}, "notes": ["The gradients are for atoms at rest. Vzz is the tensor's principal value of largest size. A coupling is the size of eQVzz/h, for the isotope's tabulated quadrupole moment Q (Stone, IAEA, INDC(NDS)-0833, 2021, and for Bi arXiv:2503.19488). A site's number counts its element's sites in the structure's order. The gradients are calculated with harder PAW data than usual, which can change the gradients at elements other than Bi by about a tenth.", "Spin–orbit coupling is left out, which can move the gradients at and beside Bi. In our tests it moved some heavy elements' by next to nothing, and Bi's in Bi₂Se₃ by over half.", "The remaining notes are on the crystal's structure and ground state.", "Nearly all the compounds of Fr from which the hull is built are copies of like elements' compounds, so a missing competing phase is likelier than usual.", "The ground state's two gaps alone don't show whether spin–orbit coupling has inverted the bands.", "Without spin–orbit coupling, the gap in r²SCAN+rVV10 of a compound of Pb, Bi or Po can be far wider than the real one, as it is in PbTe and Bi₂Te₃.", "With spin–orbit coupling a gap in r²SCAN+rVV10 is usually too narrow, unless the bands are inverted, so it needn't be nearer the real one than the gap without."], "values": {"sites": {"Fr1": {"Vzz_1e21_V_per_m2": 2.35, "asymmetry": 0.0}, "Fr2": {"Vzz_1e21_V_per_m2": 15.7, "asymmetry": 0.0}, "Be": {"Vzz_1e21_V_per_m2": -1.05, "asymmetry": 0.0, "isotope": "9Be", "quadrupole_coupling_size_MHz": 1.34, "highest_NQR_line_MHz": 0.671}, "Bi": {"Vzz_1e21_V_per_m2": -6.83, "asymmetry": 0.0, "Vzz_axis": "along c (towards a neighbouring Be)", "isotope": "209Bi", "quadrupole_coupling_size_MHz": 69.7, "highest_NQR_line_MHz": 11.6}}}, "structure": {"cell": {"a": 6.574, "c": 29.988}, "sites": [["Fr", "6c", 0, 0, 0.2085], ["Fr", "6c", 0, 0, 0.3641], ["Be", "3a", 0, 0, 0], ["Bi", "6c", 0, 0, 0.0782]], "relaxed_in": "r²SCAN+rVV10", "starting_structure": "a guess, made by putting other elements into a structure that a learned potential had relaxed, and scaling its cell"}, "ground_state": {"method": "r²SCAN+rVV10", "program": "dft", "energy_above_hull_meV_per_atom": 37, "magnetic_order": "none"}, "notes_on_the_results": {"notes": ["By Löwdin's projections, Bi's p orbital along the axis of Vzz holds 1.32 electrons, and the two across it 1.49 each on average. These counts move charge from anions to cations, so they compare only between sites with like neighbours, and to about 0.03 electron. In our tests an imbalance of under 0.2 electron followed the gradient poorly."]}, "run_times": {"this_property": ["r²SCAN+rVV10 single point with electric field gradients (7 atoms, 108 k-points, 800 eV cutoff): 32 s on 16 vCPUs (Intel Xeon).", "r²SCAN+rVV10 single point (7 atoms, 108 k-points): 34 s on 4 vCPUs (Intel Xeon).", "Together these used 11 vCPU-minutes."]}}